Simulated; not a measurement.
{"formula": "NaLiBeF4", "space_group": "Pnma", "property": "Bader charges", "method": {"name": "r²SCAN, with Bader's analysis of the density", "program": "our DFT code", "known_error": "In our tests on over 100 crystals, our DFT code's and VASP's mean charges of an element differed by 0.01 e in the median, and by about 0.3 e at most, in perchlorates, where our DFT code's match a calculation with all the electrons."}, "notes": ["A Bader charge is not an oxidation state: in a salt it's usually smaller, and in an alloy it also counts how the atoms share the space.", "Our own script averages the atoms' charges, and gives any maximum of the density on a bond between two like atoms of a non-metal or metalloid to those atoms.", "The remaining notes are on the crystal's structure and ground state.", "The gap of a halide in r²SCAN is typically 25 to 35% too narrow, by our tests."], "structure": {"cell": {"a": 10.69, "b": 6.13, "c": 4.594}, "sites": [["Na", "4c", 0.2265, 0.25, 0.4682], ["Li", "4a", 0, 0, 0], ["Be", "4c", 0.4216, 0.25, 0.9], ["F", "4c", 0.0535, 0.25, 0.7496], ["F", "4c", 0.4241, 0.25, 0.2329], ["F", "8d", 0.1443, 0.5464, 0.2681]], "relaxed_in": "r²SCAN", "starting_structure": "a calculated one from the Materials Project"}, "values": {"mean_charges_e": {"Na": 0.91, "Li": 0.92, "Be": 1.78, "F": -0.9}, "mean_basin_volumes_Å3": {"Na": 8.1, "Li": 3.0, "Be": 1.3, "F": 15.7}}, "ground_state": {"method": "r²SCAN", "program": "our DFT code", "energy_above_hull_meV_per_atom": 0, "magnetic_order": "none"}, "run_times": {"this_property": ["Our DFT code, r²SCAN single point with Bader charges (28 atoms, 126 k-points): 15 s on 16 vCPUs (Intel Xeon)."]}}